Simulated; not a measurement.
{"formula": "Zr4CoCu", "space_group": "P4/mcc", "property": "magnetic moments under pressure", "method": {"name": "r²SCAN, from cells of slightly less and more volume with the shape and atoms relaxed, at 0 K", "program": "dft", "known_error": "In our tests of r²SCAN on three strongly magnetic metals, the net moment's fall with pressure was within 12% of the measured one in two of them, but three times too small in YFe₂, and in 29 crystals whose d ln m/d ln V was 1 or more, another meta-GGA found no magnetic order in half, and typically differed by a factor of two in the rest."}, "notes": ["The remaining notes are on the crystal's structure and ground state.", "r²SCAN puts the magnetic metals Cr, Fe and Co too low in energy beside many of their compounds, so one that has been made can seem unstable, most of all where that element is among its competing phases."], "caution": "The crystal's structure or ground state is in some doubt; see the notes after the results.", "structure": {"cell": {"a": 6.472, "c": 5.36}, "sites": [["Zr", "8m", 0.1564, 0.3257, 0], ["Co", "2a", 0, 0, 0.25], ["Cu", "2c", 0.5, 0.5, 0.25]], "relaxed_in": "r²SCAN", "starting_structure": "a calculated one from the Alexandria database"}, "values": {"log_moment_slope_with_log_volume": null, "hydrostatic_bulk_modulus_GPa": 110}, "ground_state": {"method": "r²SCAN", "program": "dft", "energy_above_hull_meV_per_atom": 29, "magnetic_order": "antiferromagnetic", "kind_of_order_is_decided_in_this_method": false}, "notes_on_the_results": {"notes": ["With 2% less and more volume (steps of 0.02 in ln V), and the shape and atoms relaxed, in the same magnetic order, the pressure changes by +2.29 and −2.12 GPa, which is a bulk modulus of 110 GPa. Each 1% of volume changes a by 0.26% and c by 0.49%.", "The moments are lost when squeezed, so no slope is given. From the squeezed cell to the stretched one, the integral of the spin density's size is 0.000, 0.072 and 0.111 μB per atom.", "The remaining notes are on the crystal's structure and ground state.", "The magnetic order is undecided, since the lowest states are too close to rank with confidence. DFT often gives a metal weak moments that the real one lacks, so this one's may not be real."]}, "run_times": {"this_property": ["r²SCAN relaxation in a fixed cell, 6 runs (24 atoms, 192 k-points, spin-polarised): from 3.0 min (2 steps) to 5.5 min (4 steps) on 16 vCPUs (Intel Xeon), summing to 23 min."]}}